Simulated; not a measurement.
{"formula": "Y6CrSb2", "space_group": "P-62m", "property": "plasma frequency and Fermi velocity", "method": {"name": "r²SCAN+rVV10", "program": "The DFT code and BoltzTraP2 26.3.1", "known_error": "In our tests on 28 metals, its plasma frequencies missed the measured ones by 13% in the median and were mostly too high, most of all in the magnets Fe and FeSn, at 1.7 and 2.6 times the measured."}, "notes": ["BoltzTraP2 interpolated the bands from 80 irreducible k-points. The sums over the Fermi surface are at 300 K, without spin–orbit coupling. The plasma frequency is Drude's, unscreened. All electrons are taken to have one mean free path λ, which isn't calculated. Correlations that make electrons heavier are left out.", "These are the figures of the magnetic order that is given, and can change much with that order.", "The remaining notes are on the crystal's structure and ground state.", "r²SCAN puts the magnetic metals Cr, Fe and Co too low in energy beside many of their compounds, so one that has been made can seem unstable, most of all where that element is among its competing phases.", "r²SCAN+rVV10 can give a metal moments that are too large, or that the real one lacks, and can choose the wrong order."], "structure": {"cell": {"a": 8.231, "c": 4.307}, "sites": [["Y", "3f", 0.408, 0, 0], ["Y", "3g", 0.7561, 0, 0.5], ["Cr", "1a", 0, 0, 0], ["Sb", "2d", "1/3", "2/3", 0.5]], "relaxed_in": "r²SCAN+rVV10", "starting_structure": "a calculated one from the Alexandria database"}, "values": {"plasma_frequency_eV": 1.95, "rms_fermi_velocity_1e5_m_per_s": 2.79, "resistivity_times_mean_free_path_1e-16_ohm_m2": 38.4, "lowest_plasma_frequency_eV": 1.56, "highest_plasma_frequency_eV": 2.55, "resistivity_times_mean_free_path_along_best_axis_1e-16_ohm_m2": 20.6, "resistivity_times_mean_free_path_along_worst_axis_1e-16_ohm_m2": 67.7, "spin_polarisation_of_current_percent": 46}, "ground_state": {"method": "r²SCAN+rVV10", "program": "dft", "energy_above_hull_meV_per_atom": 7, "magnetic_order": "ferrimagnetic"}, "notes_on_the_results": {"notes": ["The plasma frequency is 1.56 eV in the ab plane and 2.55 along c, with a root mean square of 1.95.", "The resistivity times λ is 67.7 × 10⁻¹⁶ Ω m² in the ab plane and 20.6 along c, with a harmonic mean of 38.4.", "The mean plasma frequency is 1.67 eV for the majority spin and 1.01 eV for the minority spin, which add in squares. In these sums the two spins have 0.42 and 0.11 states per eV and atom, with root-mean-square velocities of 2.68 and 3.21 × 10⁵ m/s. With one relaxation time, the current's spin polarisation is 46%, in favour of the majority spin."]}, "run_times": {"this_property": ["r²SCAN+rVV10 single point with band energies, 3 runs (9 atoms, 432 k-points, spin-polarised): from 40 s (bands at 42 k-points) to 48 s (bands at 320 k-points) on 16 vCPUs, summing to 2.1 min.", "BoltzTraP2, band interpolation and Boltzmann transport, 2 runs (9 atoms, 11 bands): 3 s (42 irreducible k-points) and 4 s (80 irreducible k-points) on 4 vCPUs (Intel Xeon).", "Together these used 35 vCPU-minutes."]}}